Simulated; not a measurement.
{"formula": "Zr3CuAu2Al3", "space_group": "P-62m", "property": "Mössbauer parameters", "of": {"nucleus": "197Au"}, "method": {"name": "r²SCAN", "program": "dft", "known_error": "Those of linear gold(I) were 11 to 38% too small, and those of square-planar gold(III) up to 1.9 mm/s off, most of all where the measured one is near zero."}, "notes": ["Spin–orbit coupling is left out, which can move the gradients at and beside Au. In our tests it moved some heavy elements' by next to nothing, and Bi's in Bi₂Se₃ by over half.", "The line was fitted to shifts from −1.47 to +2.45 mm/s, so one outside that range may be further off."], "structure": {"cell": {"a": 6.802, "c": 4.024}, "sites": [["Zr", "3f", 0.4053, 0, 0], ["Cu", "1a", 0, 0, 0], ["Au", "2d", "1/3", "2/3", 0.5], ["Al", "3g", 0.7605, 0, 0.5]], "relaxed_in": "r²SCAN", "starting_structure": "a calculated one from the Alexandria database"}, "values": {"sites": {"Au": {"isomer_shift_mm_per_s": null, "quadrupole_splitting_mm_per_s": -2.16, "Vzz_1e21_V_per_m2": -20.4, "asymmetry": 0, "Vzz_axis": "along c"}}}, "ground_state": {"method": "r²SCAN", "program": "dft", "energy_above_hull_meV_per_atom": 3, "magnetic_order": "none"}, "notes_on_the_results": {"notes": ["The parameters are for atoms at rest. Velocities are for the γ ray of 77.3 keV. The splitting has the sign of eQVzz, for the ground level's tabulated quadrupole moment Q of +547 mb (Stone, IAEA, INDC(NDS)-0833, 2021).", "At Au the isomer shift comes out as +5.78 mm/s.", "By Löwdin's projections in the DFT code, Au's d orbitals hold 9.46 electrons, and dxy + dx²−y² − (dxz + dyz)/2 − dz² is 0.00, with z along the axis of Vzz. These counts move charge from anions to cations, so they compare only between sites with like neighbours, and to about 0.03 electron. A positive imbalance makes Vzz more positive, but uneven p orbitals, which aren't counted, often outweigh it.", "The isomer shift is against a source in Pt, from the density at the nucleus by a straight line that is fitted to the measured shifts of 12 sites. It misses those by nearly a fifth of their range, so the shift isn't given as a value."]}, "run_times": {"this_property": ["r²SCAN single point with electric field gradients (9 atoms, 2,880 k-points): 2.1 min on 4 vCPUs (Intel Xeon).", "r²SCAN single point with electric field gradients on a coarser k-mesh as a check (9 atoms, 1,600 k-points): 74 s on 4 vCPUs (Intel Xeon).", "r²SCAN single point (9 atoms, 768 k-points): 32 s on 4 vCPUs (AMD EPYC).", "Together these used 15 vCPU-minutes."]}}